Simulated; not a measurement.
{"guest": "F", "face": "RuAl(110)", "about": "F on the face and between the atoms under it. That bears on whether it gathers at the face of a growing film of RuAl, or is buried in it. The face was cut from the crystal with a = 2.99 Å, with Al and Ru outermost. In r²SCAN+rVV10 a thinner clean slab has a lower magnetic state, which isn't used.", "coverage": "4 F atoms in the cell, or 5.3 on each nm². One goes under the face while the others stay on their sites.", "method": "Plane-wave PAW DFT in VASP 6.6.1, with its usual datasets at 450 eV. rev-vdW-DF2 made the structures, from the proposals of the learned potential PET-MAD. RPBE, BEEF-vdW and r²SCAN+rVV10 are single points on those, with all lengths scaled to each one's own lattice. The face is an ideal one, in a small cell with no other defect, and energies are electronic unless they say otherwise. The slab is Al36Ru36, 10.6 Å thick with its lowest 24 atoms held, in a cell of 0.76 nm² by 24.1 Å. Its k-mesh is 3×3 for structures and 4×4 shifted for energies, which are extrapolated from a Gaussian smearing of 0.2 eV, and have a dipole correction. The slab's runs have no spin, and each state was tested for a magnet from one start in rev-vdW-DF2. Against rev-vdW-DF2's, lengths are +1.0% in RPBE, +0.6% in BEEF-vdW, -0.4% in r²SCAN+rVV10. A depth is measured from the surface that a ball of radius 4 Å traces as it rolls over the film's nuclei. An atom is on the face where that is negative, shallow down to 2.15 Å, and deep from there to 4.3 Å.", "search": "PET-MAD relaxed 64 layers on the lone atom's sites, and DFT 3 of them. The layer is the lowest whose atoms all stay apart and on the face. The atom that goes under is PET-MAD's most weakly bound, among those whose removal moves no other by over 0.9 Å, if there are any. PET-MAD relaxed 480 starts of that atom, on the face and under it, and found 70 minima that leave the other atoms on their sites. DFT relaxed the lowest few of each zone, and also started in up to three shallow holes where PET-MAD has no minimum. A zone's state is the lowest that ended there. Any structure in which whole planes of the film had slid was set aside, even if lower, since these values are for the unfaulted film. PET-MAD then tried 0 bands between near minima, and 0 pushes of the atom. A top is the highest saddle that DFT converged on the lowest route that was found between two states, and was followed down on both sides. A route may begin at any site on the face whose depth is less than −0.8 Å, since moves along the face are taken to be easier. A lower state or route may exist, and a hop this near the face needn't have the bulk's barrier. Last, as a test, each buried state with a film atom over 0.6 Å off its clean site was shaken at random, by about 0.08 Å an atom, and relaxed again. One such shake can miss an unstable state.", "known_errors": ["Our check against measurements, mostly quoted ones, had only lone atoms in pure metals, with no halogen and only two on a lattice site. It added the interstitials' zero-point energies. For the deepest H's energy against the enthalpy of solution in the bulk, in 14 cases (H), rev-vdW-DF2 was off by a mean 0.11 eV (24% of their mean size), and by 21% in the changes between them, which met our mark. The first figure is 42% in RPBE, 52% in BEEF-vdW and 23% in r²SCAN+rVV10. For the face's state against the deepest, beside the enthalpy of segregation, in 15 cases (C, S, Si and H), rev-vdW-DF2 was off by a mean 0.29 eV (23% of their mean size), and by 56% in the changes between them, which missed our mark. The first figure is 25% in RPBE, 25% in BEEF-vdW and 30% in r²SCAN+rVV10. Those on a lattice site were off by 0.70 eV (50%) and 0.75 eV (79%), against measurements that we had marked beforehand as weak.", "For the barriers against measured ones, most of which are of diffusion in the bulk and were set beside the inner hop's, in 15 cases (C, H, N and O), rev-vdW-DF2 was off by a mean 0.24 eV (18% of their mean size), and by 34% in the changes between them, which missed our mark. The first figure is 17% in RPBE, 19% in BEEF-vdW and 19% in r²SCAN+rVV10.", "In random samples, the differences between a case's states and tops moved by a mean 0.01 eV (1% of their mean size) and at most 0.10 eV, in 174 cases, with two more k-points each way in rev-vdW-DF2. Lone atoms' formation energies then moved by a mean 0.01 eV (1% of their mean size) and at most 0.14 eV, in 171 cases. The Bader charges' grid wasn't tested.", "Our DFT code, a second code with its own datasets, differed on the energies between states and tops by a mean 0.02 eV (1% of their mean size) and at most 0.14 eV, in 122 cases, and in r²SCAN+rVV10 by a mean 0.02 eV (1% of their mean size) and at most 0.15 eV, in 122 cases. It didn't repeat the formation energies.", "On lattice sites, a larger slab moved those differences in rev-vdW-DF2 by a mean 0.11 eV (13% of their mean size) and at most 0.53 eV, in 18 cases, and the formation energies by a mean 0.09 eV (5% of their mean size) and at most 0.59 eV, in 20 cases.", "Between the atoms, a larger slab moved those differences in rev-vdW-DF2 by a mean 0.08 eV (4% of their mean size) and at most 0.37 eV, in 9 cases, and the formation energies by a mean 0.05 eV (4% of their mean size) and at most 0.20 eV, in 9 cases.", "With three times the starts, on the same potential, 1 of 119 states and 1 of 15 tops were new or over 0.05 eV lower."], "states": {"on the face": {"mean_formation_energy_eV": {"from": "HF less ½ H2, in the gas", "rev-vdW-DF2": -1.04, "RPBE": -0.69, "BEEF-vdW": -0.98, "r²SCAN+rVV10": -1.12, "range": "0.43 eV, 45% of their mean size", "signs": "agree"}, "in_rev-vdW-DF2": {"depth_Å": -1.58, "height_over_the_clean_face's_outermost_atoms_Å": 1.42, "nearest_neighbours_Å": {"Al": [1.92, 1.98]}, "nearest_other_guest_Å": 2.78, "bader_charge_e": -0.89, "largest_move_of_a_film_atom_Å": 0.22, "strain_energy_of_the_film_without_its_guests_on_the_structures_mesh_eV": 0.7, "wavenumbers_cm-1": "56 186 344", "it_and_its_neighbours_Å": "F 0.00 0.00 1.42; Al -0.36 1.34 0.09; Al 0.68 -1.34 0.13; F -3.71 -1.55 1.42; F 2.99 4.23 1.42; F -0.72 2.69 1.42"}}, "shallow": {"energy_over_that_on_the_face_eV": {"rev-vdW-DF2": 3.96, "RPBE": 4.18, "BEEF-vdW": 4.19, "r²SCAN+rVV10": 4.37, "range": "0.41 eV, 10% of their mean size", "signs": "agree"}, "in_rev-vdW-DF2": {"depth_Å": 1.62, "height_over_the_clean_face's_outermost_atoms_Å": -1.48, "nearest_neighbours_Å": {"Al": [1.86, 2.04], "Ru": [2.13, 2.17]}, "nearest_other_guest_Å": 5.2, "bader_charge_e": -0.94, "largest_move_of_a_film_atom_Å": 0.55, "strain_energy_of_the_film_without_its_guests_on_the_structures_mesh_eV": 2.93, "wavenumbers_cm-1": "249 359 409", "it_and_its_neighbours_Å": "F 0.00 0.00 -1.48; Al 1.65 0.54 -2.13; Al -0.37 -0.07 0.52; Ru -1.21 1.66 -2.06; Ru 0.13 -2.10 -2.04; F 4.27 -0.16 1.49; F -3.97 -2.88 1.47; F -2.22 3.87 1.76"}}, "deep": {"energy_over_that_on_the_face_eV": {"rev-vdW-DF2": 3.78, "RPBE": 3.89, "BEEF-vdW": 3.93, "r²SCAN+rVV10": 3.93, "range": "0.15 eV, 4% of their mean size", "signs": "agree"}, "in_rev-vdW-DF2": {"depth_Å": 3.33, "height_over_the_clean_face's_outermost_atoms_Å": -3.36, "nearest_neighbours_Å": {"Al": [1.93, 1.93], "Ru": [2.07, 2.29]}, "nearest_other_guest_Å": 5.91, "bader_charge_e": -0.93, "largest_move_of_a_film_atom_Å": 0.81, "strain_energy_of_the_film_without_its_guests_on_the_structures_mesh_eV": 2.24, "wavenumbers_cm-1": "194 311 429", "it_and_its_neighbours_Å": "F 0.00 0.00 -3.36; Al -0.39 1.65 -4.29; Al 0.75 -1.52 -4.30; Ru 0.27 0.08 -1.31; Ru -1.95 -0.70 -4.33; F 1.15 -2.97 1.72; F -1.18 2.86 1.68; F 4.22 1.42 1.44"}}}, "barriers": {"rates": "By transition-state theory for one atom, at kT/h over the highest in free energy of the top and the two states, with no tunnelling or count of equivalent paths. Only that atom vibrates, harmonically and as in rev-vdW-DF2, with modes under 50 cm⁻¹ raised to that. At a top it has the two modes across its own motion.", "°C": [200, 300, 400], "from the face to the shallow state": {"route": "PET-MAD had no route, so DFT searched from the straight line between the buried state and a near site on the face.", "inward": {"barrier_eV": {"rev-vdW-DF2": 3.98, "RPBE": 4.19, "BEEF-vdW": 4.19, "r²SCAN+rVV10": 4.37, "range": "0.39 eV, 9% of their mean size"}, "rev-vdW-DF2_zero_point_change_to_the_top_eV": 0.01, "rev-vdW-DF2_prefactor_at_300_°C_per_s": "9.9e+11", "log10_rate_constant_per_s": {"rev-vdW-DF2": [-30.4, -23.0, -17.8], "RPBE": [-32.7, -24.9, -19.4], "BEEF-vdW": [-32.7, -24.8, -19.3], "r²SCAN+rVV10": [-34.6, -26.4, -20.7], "range": [4.2, 3.4, 2.9]}}, "outward": {"barrier_eV": {"rev-vdW-DF2": 0.01, "RPBE": 0.01, "BEEF-vdW": 0.0, "r²SCAN+rVV10": 0.0, "range": "0.01 eV, of values near zero"}, "rev-vdW-DF2_zero_point_change_to_the_top_eV": -0.02, "rev-vdW-DF2_prefactor_at_300_°C_per_s": "6.2e+12", "log10_rate_constant_per_s": {"rev-vdW-DF2": [12.8, 12.8, 12.9], "RPBE": [12.9, 12.9, 12.9], "BEEF-vdW": [13.0, 13.1, 13.1], "r²SCAN+rVV10": [13.0, 13.1, 13.1], "range": [0.2, 0.3, 0.2]}}, "top_in_rev-vdW-DF2": {"depth_Å": 1.34, "height_over_the_clean_face's_outermost_atoms_Å": -1.21, "nearest_neighbours_Å": {"Al": [1.84, 1.98], "Ru": [2.18, 2.26]}, "nearest_other_guest_Å": 4.88, "bader_charge_e": -0.95, "largest_move_of_a_film_atom_Å": 0.68, "strain_energy_of_the_film_without_its_guests_on_the_structures_mesh_eV": 3.05, "wavenumbers_cm-1": "321 386", "it_and_its_neighbours_Å": "F 0.00 0.00 -1.21; Al 1.47 0.43 -2.23; Al -0.62 -0.15 0.66; Ru -1.40 1.45 -2.06; Ru -0.11 -2.11 -2.02; F 4.06 -0.25 1.49; F -4.09 -2.92 1.50; F -2.45 3.73 1.74"}, "minima_on_its_two_sides_in_rev-vdW-DF2": {"outer": {"is": "on the face", "depth_Å": -1.58, "eV_against_the_top_on_the_structures_mesh": -4.01}, "inner": {"is": "shallow", "depth_Å": 1.62, "eV_against_the_top_on_the_structures_mesh": -0.01}}}, "from the shallow state to the deep state": "Unknown, which doesn't show that it's high. The search with the potential found no route."}, "doubts": ["Some of these results are doubtful; see the notes after them."], "notes_on_the_results": {"doubts": ["The deep state isn't the lowest that was found. A structure with one of the film's atoms moved by over 1.5 Å lies 1.48 eV lower, in rev-vdW-DF2 on the structures' mesh, and such structures weren't sought for themselves."]}, "run_times": ["rev-vdW-DF2 single points on a crystal at several volumes in VASP (2 atoms): 379 s on 16 vCPUs (AMD EPYC).", "RPBE single points on a crystal at several volumes in VASP (2 atoms): 29 s on 16 vCPUs (AMD EPYC).", "BEEF-vdW single points on a crystal at several volumes in VASP (2 atoms): 378 s on 16 vCPUs (AMD EPYC).", "r²SCAN+rVV10 single points on a crystal at several volumes in VASP (2 atoms): 96 s on 16 vCPUs (AMD EPYC).", "a search with the learned potential PET-MAD, 7 runs (72 to 76 atoms): 21 to 1,549 s each on 16 vCPUs (AMD EPYC, Intel Xeon).", "rev-vdW-DF2 relaxation of a slab in VASP, with the learned potential PET-MAD choosing the steps, 20 runs (72 to 76 atoms): 596 to 8,420 s each on 16 vCPUs (AMD EPYC, Intel Xeon).", "rev-vdW-DF2 single point on a slab in VASP, with Bader's charges by critic2, 6 runs (72 to 76 atoms): 675 to 937 s each on 16 vCPUs (AMD EPYC, Intel Xeon).", "RPBE, BEEF-vdW and r²SCAN+rVV10 single points on a slab in VASP, 5 runs (72 to 76 atoms): 2,503 to 4,426 s each on 16 vCPUs (AMD EPYC, Intel Xeon).", "rev-vdW-DF2 test for spin in VASP (72 atoms): 2,730 s on 16 vCPUs (Intel Xeon).", "rev-vdW-DF2 test for spin, force constants of a guest, and single point without it in VASP, 4 runs (76 atoms): 2,818 to 4,561 s each on 16 vCPUs (AMD EPYC, Intel Xeon).", "rev-vdW-DF2 band between two minima in VASP, with the learned potential PET-MAD choosing the steps (76 atoms): 13,126 s on 32 vCPUs (Intel Xeon).", "rev-vdW-DF2 relaxation of a molecule, and its single points in four functionals, in VASP, 2 runs (2 atoms): 132 to 278 s each on 16 vCPUs (AMD EPYC, Intel Xeon)."]}